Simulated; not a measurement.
{"series": "Rh(111) | about 15 O atoms per nm² | another conductor", "what_changes": "that conductor, and with it the match of the lattices", "about": "These values are gathered from the members' own records, and the series may have further members that aren't given here. A pair of members is compared in the methods that have both. The methods disagree on it if two put it in opposite orders, each by more than any stated margin, and it's otherwise too close to tell if one is within that margin. Signs are counted likewise. A percentage is null where the mean size is within the margin. Agreement between methods doesn't show that they're right.", "quantities": [{"quantity": "the specific resistance at 300 K, in fΩ m²", "methods_and_checks": ["Landauer transmission at zero bias between perfect leads, by plane-wave DFT, with every method on one structure. The value is 1/G − (1/G₁ + 1/G₂)/2, where G₁ and G₂ are the ballistic conductances of the two leads alone. A join with foreign atoms is in the lowest form that was found with the conductors' faces free to rearrange, and not as a process would leave it. Leads of one conductor are aligned or twinned, so their clean join has no ordinary grain boundary and little or no resistance, whereas two conductors' has its own. Its values can differ twofold between nearly tied forms, or between repeats. This method missed its lab check. On sharp joins of 27 pairs of elemental metals, the main method differed from the resistances measured in cold, mostly sputtered multilayers by a factor of 1.8 on average, with 16 too high, and several off by over threefold. A magnet counted by a quarter of the sum of its two spins' resistances. Without the 4 pairs that mix most in those samples the mean factor was 1.6. Where two pairs' measurements differ by over 75%, it ordered them rightly 83% of the time. Through a layer of h-BN it was many orders of magnitude under the one measurement, whose transferred sheet may not have been in clean contact. We found no usable measurement for a conducting liner, a residue or a compound's join."], "members": [{"member": "Rh(111)", "note": "It has 14.2 per nm². From the bottom up, the repeat's layers of atoms around the O are 9 Rh / 9 Rh / 8 O / 8 Rh / 9 Rh, with 2.2, 2.0, 1.3 and 2.2 Å between their mean heights. One plane there is crossed by no bond of under 3.09 Å between the leads' atoms. Other forms, in r²SCAN: 0.876 (0.04 J/m² higher) and 0.465 (0.06 J/m² higher).", "r²SCAN": 0.66, "PBEsol": 0.581, "LAK": 0.763}, {"member": "Ru(0001)", "note": "It has 15.9 per nm². 9:9 cells of Ru:Rh, with their closest rows 0° apart and strains of up to 0.3%. From the bottom up, the repeat's layers of atoms around the O are 9 Ru / 9 Ru / 9 O / 9 Rh, with 2.2, 1.3 and 2.1 Å between their mean heights. One plane there is crossed by no bond of under 3.09 Å between the leads' atoms. Other forms, in r²SCAN: 0.612 (0.04 J/m² higher) and 0.97 (0.11 J/m² higher).", "r²SCAN": 0.804, "PBEsol": 0.707, "LAK": 0.964}], "agreement": {"margin": 0.02, "all methods": {"on_each_member's_sign": {"agree": 2, "disagree": 0}, "on_each_pair's_order": {"agree": 1, "disagree": 0}}, "PBEsol against r²SCAN": {"on_each_member's_sign": {"agree": 2, "disagree": 0}, "on_each_pair's_order": {"agree": 1, "disagree": 0}, "mean_difference": -0.088, "mean_absolute_difference_as_percent_of_the_mean_size": 12.0, "mean_absolute_difference_in_changes_between_members_as_percent_of_their_mean_size": 12.5}, "LAK against r²SCAN": {"on_each_member's_sign": {"agree": 2, "disagree": 0}, "on_each_pair's_order": {"agree": 1, "disagree": 0}, "mean_difference": 0.131, "mean_absolute_difference_as_percent_of_the_mean_size": 18.0, "mean_absolute_difference_in_changes_between_members_as_percent_of_their_mean_size": 39.6}}}, {"quantity": "the least work of separation that was found, with the foreign atoms free to take either face, in J/m²", "methods_and_checks": ["Plane-wave DFT, at 0 K, with the other methods as single points. A join with foreign atoms is in the lowest form that was found with the conductors' faces free to rearrange, and not as a process would leave it. Leads of one conductor are aligned or twinned, so their clean join has no ordinary grain boundary and little or no resistance, whereas two conductors' has its own. Its values can differ twofold between nearly tied forms, or between repeats. The work of separation is the least that was found for a cut at the join, with the foreign atoms free to take any place on either face, so a fast crack may need more. The leads' atoms only relax after each such move, though that can rebuild a face. None comes from or goes to the bulk on parting, so the faces keep any vacancies of the join. Works of adhesion missed our lab check, on 12 similar pairs, nearly all with Cu. Clean cells at 0 K differed from the measurements, most of which were made hot, by 99% of their size on average (10 too high)."], "members": [{"member": "Rh(111)", "note": "It has 14.2 per nm². From the bottom up, the repeat's layers of atoms around the O are 9 Rh / 9 Rh / 8 O / 8 Rh / 9 Rh, with 2.2, 2.0, 1.3 and 2.2 Å between their mean heights. One plane there is crossed by no bond of under 3.09 Å between the leads' atoms.", "r²SCAN": 1.23, "PBEsol": 1.17, "RPBE": 0.29}, {"member": "Ru(0001)", "note": "It has 15.9 per nm². 9:9 cells of Ru:Rh, with their closest rows 0° apart and strains of up to 0.3%. From the bottom up, the repeat's layers of atoms around the O are 9 Ru / 9 Ru / 9 O / 9 Rh, with 2.2, 1.3 and 2.1 Å between their mean heights. One plane there is crossed by no bond of under 3.09 Å between the leads' atoms.", "r²SCAN": 1.31, "PBEsol": 1.24, "RPBE": 0.34}], "agreement": {"margin": 0.05, "all methods": {"on_each_member's_sign": {"agree": 2, "disagree": 0}, "on_each_pair's_order": {"agree": 0, "disagree": 0, "too_close_to_tell": 1}}, "PBEsol against r²SCAN": {"on_each_member's_sign": {"agree": 2, "disagree": 0}, "on_each_pair's_order": {"agree": 1, "disagree": 0}, "mean_difference": -0.065, "mean_absolute_difference_as_percent_of_the_mean_size": 5.1, "mean_absolute_difference_in_changes_between_members_as_percent_of_their_mean_size": 12.5}, "RPBE against r²SCAN": {"on_each_member's_sign": {"agree": 2, "disagree": 0}, "on_each_pair's_order": {"agree": 0, "disagree": 0, "too_close_to_tell": 1}, "mean_difference": -0.955, "mean_absolute_difference_as_percent_of_the_mean_size": 75.2, "mean_absolute_difference_in_changes_between_members_as_percent_of_their_mean_size": 37.5}}}]}